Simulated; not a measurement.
{"formula": "In(NH3)2F3", "space_group": "C2/m", "property": "orbital make-up of the electronic states", "method": {"name": "r²SCAN+rVV10, with Löwdin's projections of the states", "program": "our DFT code", "known_error": "In our tests on 61 crystals, our DFT code and VASP agreed within 0.05 eV on a centre and 1 point on a share nine times in ten, but another choice of orbitals often changes a share by 10 to 60% of itself, and typically moves a centre by 0.1 eV, or by 0.3 for an early metal's d and 0.7 for a metal's p."}, "notes": ["Our DFT code projects the states on free atoms' orbitals, made orthogonal by Löwdin's method, and our own script averages over energy, so counts and shares are approximate.", "A shell's centre is the mean energy of the middle 80% of its filled states, over all its element's atoms, and its marks are the means around their 10% and 90% points. Its count includes its share of the bonds, so a formally empty shell has one too.", "What a shell has below the lowest energy that is counted, as in the 2s bands of N, O and F, is left out, so its count can be short.", "Energies are from the valence-band top, and states are counted down to −12 eV, or −17 for In 5s. A shell may have gaps between its marks, so its centre is a mean and needn't be a level. Weight in a distant band can pull a mark far out, and the centre too.", "The shares of the highest filled and the lowest empty state are means over any states that are degenerate with them. Those within 0.3 eV can differ, since a flatter band nearby can outweigh that state.", "The rest of the states lies in shells that aren't named, such as most elements' outer s, or in no orbital, as between the atoms.", "These states are calculated without spin–orbit coupling, which would split In 5p.", "The remaining notes are on the crystal's structure and ground state.", "The gap in r²SCAN+rVV10 is typically 20 to 30% too narrow, by our tests."], "structure": {"cell": {"a": 9.814, "b": 4.257, "c": 6.966, "beta": 130.63}, "sites": [["In", "2a", 0, 0, 0], ["N", "4i", 0.2928, 0, 0.3019], ["H", "4i", 0.3333, 0, 0.4784], ["H", "8j", 0.1506, 0.3059, 0.7098], ["F", "2b", 0, 0.5, 0], ["F", "4i", 0.0315, 0, 0.7329]], "relaxed_in": "r²SCAN+rVV10", "starting_structure": "a calculated one, made by putting other elements into a structure from the Materials Project or the Crystallography Open Database and relaxing it with the learned potential PET-OMat"}, "values": {"filled_shells": {"In 5s": {"electrons_per_atom": 0.5, "centre_eV": -4.57, "lower_mark_eV": -7.6, "upper_mark_eV": -2.3}, "In 5p": {"electrons_per_atom": 0.6, "centre_eV": -2.7, "lower_mark_eV": -4.7, "upper_mark_eV": -1.4}, "N 2p": {"electrons_per_atom": 4.3, "centre_eV": -4.09, "lower_mark_eV": -5.6, "upper_mark_eV": -0.6}, "H 1s": {"electrons_per_atom": 0.4, "centre_eV": -5.34, "lower_mark_eV": -5.7, "upper_mark_eV": -4.2}, "F 2p": {"electrons_per_atom": 5.7, "centre_eV": -1.77, "lower_mark_eV": -3.9, "upper_mark_eV": -0.9}}, "shares_within_0.3_eV_of_the_valence_band_top_percent": {"N 2p": 51, "F 2p": 40, "In 5s": 1, "H 1s": 1, "the rest": 8}, "shares_within_0.3_eV_of_the_conduction_band_bottom_percent": {"In 5s": 39, "H 1s": 23, "F 2p": 3, "N 2p": 3, "In 5p": 2, "the rest": 28}, "shares_of_the_highest_filled_state_percent": {"N 2p": 55, "F 2p": 35, "In 5s": 1, "H 1s": 1, "the rest": 8}, "shares_of_the_lowest_empty_state_percent": {"In 5s": 40, "H 1s": 25, "N 2p": 2, "F 2p": 2, "the rest": 29}}, "ground_state": {"method": "r²SCAN+rVV10", "program": "our DFT code", "energy_above_hull_meV_per_atom": 0, "magnetic_order": "none"}, "run_times": {"this_property": ["Our DFT code, r²SCAN+rVV10 single point with density of states (12 atoms, 7×7×7 k-mesh, 15×15×15 k-mesh for the density of states): 26 s on 16 vCPUs (Intel Xeon)."]}}